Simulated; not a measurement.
{"formula": "Cd2PdNpO6", "space_group": "C2/m", "property": "magnetic ground state among collinear orders", "method": {"name": "r²SCAN+U (U = 1 eV on Np)", "program": "dft", "known_error": "Our tests don't give its error for the magnetic order of a compound of Np or Pu, and it can choose the wrong order, or give one to a crystal that really has none."}, "notes": ["The moments are spins alone, and a site's is that within a sphere whose radius is about 0.4 of its atom's shortest bond.", "A label such as O1 counts that element's sites, in the structure's order.", "The values with spin–orbit coupling rest on a further run, with no atom moved and the spins started along c. All the others leave it out. A small change in an actinide's spin doesn't show that the coupling matters little.", "The moments on neptunium are the spins alone, without the orbital moment, which opposes the spin and is usually as large or larger. The real moments on neptunium, and their order, may be quite different, or they may vanish."], "caution": "Some of these results are doubtful; see the notes after them.", "structure": {"cell": {"a": 10.901, "b": 5.633, "c": 5.051, "beta": 116.38}, "sites": [["Cd", "4i", 0.2407, 0, 0.6844], ["Pd", "2a", 0, 0, 0], ["Np", "2d", 0, 0.5, 0.5], ["O", "4i", 0.3272, 0, 0.1605], ["O", "8j", 0.0918, 0.2384, 0.3244]], "relaxed_in": "r²SCAN+U (U = 1 eV on Np)", "starting_structure": "a calculated one from the Alexandria database"}, "values": {"magnetic_order": "antiferromagnetic", "kind_of_order_is_decided_in_this_method": false, "net_moment_μB_per_formula_unit": 0.0, "site_moments_μB": {"Np": [0.98, -0.98], "O1": [0.05, -0.05], "O2": [0.04, -0.04]}, "with_spin_orbit": {"sizes_of_spin_moments_μB": {"Np": 0.9}}, "without_it_on_the_same_k_points": {"sizes_of_spin_moments_μB": {"Np": 0.98}}, "list_of_orders": [{"order": "the ground state's order (spins opposed in all of the Np–Np pairs at 5.05 Å, all at 5.63 Å and half at 6.14 Å)", "energy_meV_per_magnetic_atom": -0.2}, {"order": "spins opposed in none of the Np–Np pairs at 5.05 Å, none at 5.63 Å and all at 6.14 Å", "energy_meV_per_magnetic_atom": -0.1}, {"order": "parallel spins", "energy_meV_per_magnetic_atom": 0}, {"order": "spins opposed in all of the Np–Np pairs at 5.05 Å, none at 5.63 Å and all at 6.14 Å", "energy_meV_per_magnetic_atom": 0.6}]}, "ground_state": {"method": "r²SCAN+U", "program": "dft", "energy_above_hull_meV_per_atom": 32}, "notes_on_the_results": {"notes": ["By their coarse meshes of k-points, the list's energies can be several meV off.", "The magnetic order is undecided, since the lowest states are too close to rank with confidence. One of them has a net moment of 1.0 μB per formula unit, and the values are for another. Spins are opposed in all of the Np–Np pairs at 5.05 Å and in all at 5.63 Å. The spins form alternating (1 1 −1) layers, 3.8 Å apart.", "This is the lowest state found from seven collinear starts. The list's distances and energies, per Np, are from rougher runs with fewer k-points, on the structure relaxed from parallel spins. With the full k-points, and relaxed only where that promised a gain, this state lies 0.3 meV per Np below parallel spins. Relaxing this order promised next to no gain, so its structure is the one to which the parallel start relaxed. The gap depends on the order: in r²SCAN+U and on the same k-points, another state, with a net moment of 1.0 μB per formula unit, has a gap that is 0.09 eV narrower. The list leaves out further states, from +1.0 up.", "The electrons with a U may settle in several states, and this is the lowest that a search found in this cell."]}}